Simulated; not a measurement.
{"formula": "NiSe2", "space_group": "Pa-3", "property": "sound speeds, the Debye temperature, and rough estimates of the thermal conductivity", "method": {"name": "Christoffel's equation for sound, starting from the crystal as relaxed in BEEF-vdW", "program": "VASP 6.6.1", "run_in": "BEEF-vdW", "by_quantity": ["Debye temperature, longitudinal speed of sound, transverse speed of sound: BEEF-vdW, from the elastic constants"], "in_general": "The elastic constants, from strained cells in the ground state's own method, give the speeds and the Debye temperature. Cahill's model gives the conductivity of a glass, and Slack's formula a rough one for the crystal, with no scattering calculated and the anharmonicity guessed from Poisson's ratio. In our test on 51 measured crystals, with r²SCAN's elastic constants, Slack's was typically off by a factor of 2.6, either way. The ground state's own program gives the stresses. Our own scripts fit the elastic constants to them, and apply the published formulas."}, "values": {"longitudinal_sound_speed_of_a_polycrystal_in_km/s": 4.19, "shear_sound_speed_of_a_polycrystal_in_km/s": 2.18, "Debye_mean_of_the_sound_speeds_in_km/s": 2.44, "highest_sound_speed_in_any_direction_in_km/s": 4.28, "lowest_sound_speed_in_any_direction_in_km/s": 2.0, "acoustic_impedance_of_a_polycrystal_in_MRayl": 27.6, "Debye_temperature_from_the_elastic_constants_in_K": 277, "least_lattice_thermal_conductivity_at_300_K_by_Cahill's_model_in_W/(m_K)": 0.65, "lattice_thermal_conductivity_at_300_K_by_Slack's_formula_in_W/(m_K)": null}, "structure": {"cell": {"a": 6.017}, "sites": [["Ni", "4a", 0, 0, 0], ["Se", "8c", 0.3808, 0.3808, 0.3808]], "relaxed_in": "BEEF-vdW", "starting_structure": "a measured one from the Crystallography Open Database"}, "notes_on_the_results": {"notes": ["Sound, from the elastic constants by VASP's BEEF-vdW: in a polycrystal 4.19 km/s lengthwise and 2.18 in shear, from a bulk modulus of 73.7 GPa, a shear modulus of 31.5 GPa and a density of 6.60 g/cm³. Its acoustic impedance is 27.6 MRayl.", "The three waves' speeds in km/s are 4.06, 2.32 and 2.32 along a. Over all directions they range from 2.00 to 4.28.", "Debye temperature: 277 K, from a mean speed of 2.44 km/s, which is over the single crystal's directions and weights the slowest waves most.", "Cahill's model gives 0.65 W/(m K) at 300 K for the conductivity that its lattice would have as a glass, which is roughly the least that it could have.", "In BEEF-vdW it is a metal, whose electrons carry and scatter heat, so Slack's estimate is left out."]}, "run_times": {"this_calculation": ["The learned potential PET-OMat, finite-difference Hessian to precondition DFT's relaxation, 2 runs (12 atoms): 12 s each on 4 vCPUs (AMD EPYC).", "VASP, BEEF-vdW relaxation in a fixed cell for the elastic constants, 2 runs (12 atoms, 10×10×10 k-mesh): 30 min (3 steps) and 46 min (4 steps) on 16 vCPUs (AMD EPYC).", "Together these used 20 vCPU-hours."]}}